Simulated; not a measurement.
{"property": "XPS core-level shifts at a defect", "host": "wurtzite GaN", "formula": "GaN", "space_group": "P6_3mc", "defect": "a vacancy of Ga next to an interstitial H", "symbol": "v_Ga–H_i(-2)", "charge": -2, "series": ["Core-level shifts of the host's atoms around an interstitial guest next to a vacancy of Ga in wurtzite GaN"], "method": "Every value is calculated by DFT, and not measured, in the plane-wave PAW program VASP 6.6.1. The cell has 156 sites, on a lattice from r²SCAN in our DFT code, with one mean-value k-point, a cutoff of 410 eV, a finer grid for the density than usual and the PAW files Ga_d_GW, H and N. The start is the lowest state of this charge in an earlier search of many sites, shapes and spins, in r²SCAN and HSE06. Its relaxation is in the meta-GGA r²SCAN, as a closed shell. That state's bonds, charges and core levels are used to choose at most three atoms, within 5.5 Å of the defect. On that structure, r²SCAN, the screened hybrid HSE06 and the GGA PBEsol give each one's binding energy as the difference of two total energies (ΔSCF), without and with a whole core hole. Its electron leaves the cell, the valence electrons relax, and the atoms and the other core electrons are held. The hole has no spin, and there is no spin–orbit coupling. Such an energy holds a constant of the PAW file, so only its shift is given, from a reference in the same supercell. Our own code aligns each cell with the perfect one by its far atoms' core levels, and takes out the potential of a charged defect's images, as Kumagai and Oba's point charges (Phys. Rev. B 89, 195205) in the crystal's calculated static permittivity. Bader charges are from critic2, with the smooth valence density summed in the whole density's basins, so they can differ from all-electron ones. The warm-ups start from neutral atoms' density, which in a charged cell draws a harmless warning from VASP's mixer (BRMIX).", "definitions": "A positive shift is to a higher binding energy. It's that between two peaks of one sample, with one Fermi level, in the limit of few defects. A defect that moves the Fermi level also moves all the peaks together, which isn't counted. A charged defect's own potential is counted, with no screening by free carriers or by a nearby defect of the other sign. The initial-state part is from the Kohn–Sham core level in the ground state, and the screening part is the rest, which is negative where the electrons screen the hole better than at the reference. The final state is the one that an SCF with a closed shell reached, and there are no satellites, widths or intensities. Few atoms lie beside a dilute defect, so a shift doesn't show that its peak could be seen. A small v is a vacancy.", "lab_check": "This method missed its lab check, whose mark was a mean miss of 25%. On 36 shifts of a host's atom with one or two known bonds changed, r²SCAN's mean miss was 0.63 eV, or 56% of the measured shifts' mean size (59% in HSE06 and 52% in PBEsol). Of the 34 that were measured at 0.3 eV or more, it gave 33 the right sign and 1 almost no shift, but it gave the smaller shift of Si–H in silicon the wrong sign. All are lines of O, C, Si, Ge or As, so no metal's line was checked, and none was measured at a lone defect in a bulk crystal. They are of the same bond at a surface, at an interface or in a film, where its strain, screening and charge differ. Our shift was too large in 13 of the 14 where our defect was charged (mostly O–H), and too small in 15 of the 22 where it was neutral. On 6 shifts between two forms of a guest, mostly in heavily doped or implanted samples, r²SCAN's mean miss was 2.55 eV (89%), with every sign right. Most of that miss is from two shifts in SiO₂ between forms of opposite charge, which it made about 2.5 times too large.", "known_error": "In our tests in r²SCAN, a cell about twice as large moved 35 shifts at 16 charged defects by a mean 0.02 eV (1.5% of their mean size) and at most 0.08, and 12 shifts at 6 neutral ones by a mean 0.04 eV (6%) and at most 0.15, at a deep defect in silicon. A cutoff of 600 eV with harder PAW files for the light elements moved 20 shifts by a mean 0.01 eV (0.7%). Like atoms' core levels in the perfect cells differ by up to 0.04 eV, and mostly by under 0.01, so a shift of under 0.1 eV means little. Searching 61 defects again, with three times the random moves, found a lower state at 7 of their 183 stable charges (4%).", "notes": ["H has no core level."], "lines": [{"line": "N 1s", "atom": "N2", "which": "an N that is bonded to H, and is on or near a site of its own, 1.0 Å from the nearest part of the defect", "neighbours_in_r²SCAN": "1 H at 1.04 Å and 3 Ga at 1.94 to 1.95 Å", "Bader_charge_in_r²SCAN_e": -1.55, "against": "the line of N in the perfect crystal", "shift_eV": {"r²SCAN": -0.08, "HSE06": -0.12, "PBEsol": -0.17}, "agreement_between_methods": "The three methods don't settle the sign, as at least one is within 0.1 eV of zero. They span 0.09 eV, or 73% of their mean size.", "parts_in_r²SCAN_eV": {"initial_state": -0.5, "screening": 0.42}, "alignment_and_images_included_in_r²SCAN_eV": -0.74, "reference_sites_in_r²SCAN": [{"neighbours": "4 Ga at 1.95 Å", "Bader_charge_e": -1.61}]}, {"line": "N 1s", "atom": "N4", "which": "of the N at and around the defect, the one with the largest initial-state shift, which is on or near a site of its own, 2.1 Å from the nearest part of the defect", "neighbours_in_r²SCAN": "3 Ga at 1.86 Å", "Bader_charge_in_r²SCAN_e": -1.59, "against": "the line of N in the perfect crystal", "shift_eV": {"r²SCAN": -2.09, "HSE06": -2.16, "PBEsol": -2.03}, "agreement_between_methods": "The three methods agree on the sign. They span 0.13 eV, or 6% of their mean size.", "parts_in_r²SCAN_eV": {"initial_state": -2.12, "screening": 0.03}, "alignment_and_images_included_in_r²SCAN_eV": -0.73, "reference_sites_in_r²SCAN": [{"neighbours": "4 Ga at 1.95 Å", "Bader_charge_e": -1.61}]}, {"line": "Ga 2p", "atom": "Ga12", "which": "of the Ga at and around the defect, the one with the largest initial-state shift, which is on or near a site of its own, 3.1 Å from the nearest part of the defect", "neighbours_in_r²SCAN": "4 N at 1.86 to 2.00 Å", "Bader_charge_in_r²SCAN_e": 1.61, "against": "the line of Ga in the perfect crystal", "shift_eV": {"r²SCAN": -1.1, "HSE06": -1.13, "PBEsol": -1.06}, "agreement_between_methods": "The three methods agree on the sign. They span 0.07 eV, or 6% of their mean size.", "parts_in_r²SCAN_eV": {"initial_state": -1.1, "screening": 0.0}, "alignment_and_images_included_in_r²SCAN_eV": -0.7, "reference_sites_in_r²SCAN": [{"neighbours": "4 N at 1.95 Å", "Bader_charge_e": 1.61}]}], "structure_in_r²SCAN": {"shape": "One H lies between the sites, with 1 N at 1.04 Å. A 4-fold site of Ga is empty, 0.96 Å from the H.", "largest_force_eV_per_Å": 0.03, "triplet_above_the_closed_shell_at_this_structure_and_k_point_eV": 2.49, "nearest_and_most_shifted_atoms": {"columns": "atom, x, y and z (Å from the defect's middle), Bader charge (e), and initial-state shift (eV; Ga 2p and N 1s) from its own site in the perfect crystal, or for one of the defect's own atoms from its reference", "rows": ["H1 -0.393 -0.225 -0.160 +0.50 –", "N2 -1.241 -0.715 -0.501 -1.55 -0.50", "N3 0.378 2.175 -0.522 -1.59 -2.12", "N4 2.078 -0.767 -0.523 -1.59 -2.12", "N5 0.371 0.213 2.244 -1.59 -2.09", "Ga6 -1.174 -0.677 -2.449 +1.62 -0.55", "Ga7 -1.177 -2.535 0.175 +1.62 -0.54", "Ga8 -2.786 0.249 0.175 +1.62 -0.54", "Ga9 -1.173 -0.678 2.756 +1.60 -1.02", "N10 0.402 0.230 -3.086 -1.61 -0.75", "Ga11 1.939 -0.674 2.709 +1.61 -1.08", "Ga12 1.940 2.932 0.149 +1.61 -1.10", "Ga13 0.386 2.015 2.712 +1.61 -1.08", "Ga14 3.516 0.205 0.146 +1.61 -1.09", "Ga15 0.396 2.061 -2.380 +1.60 -1.07", "Ga16 1.985 -0.691 -2.381 +1.60 -1.07", "Ga17 -1.160 2.964 0.152 +1.61 -1.08"]}, "primitive_cell_Å": ["3.1839 0.0000 0.0000", "-1.5920 2.7574 0.0000", "0.0000 0.0000 5.1846"], "supercell_matrix": [[3, -1, 1], [-2, -3, 2], [1, -2, -2]], "nearest_image_Å": 12.6}, "run_times": ["r²SCAN relaxation in VASP, with core levels and a triplet's single point (156 atoms): 1,357 s on 16 vCPUs (AMD EPYC).", "r²SCAN relaxation of the perfect cell in VASP, with core levels (156 atoms): 701 s on 16 vCPUs (AMD EPYC).", "r²SCAN single point in VASP, and its Bader charges in critic2, 2 runs (156 atoms): 605 to 678 s each on 16 vCPUs (AMD EPYC).", "r²SCAN single points without a core hole and with each, in VASP, from a semilocal warm-up, 3 runs (156 atoms): 970 to 1,923 s each on 16 vCPUs (AMD EPYC).", "HSE06 single point without a core hole, in VASP, from a semilocal warm-up, 2 runs (156 atoms): 2,290 to 3,015 s each on 16 vCPUs (AMD EPYC).", "HSE06 single point with a core hole, in VASP, from a semilocal warm-up, 5 runs (156 atoms): 1,786 to 3,542 s each on 16 vCPUs (AMD EPYC, Intel Xeon).", "PBEsol single points without a core hole and with each, in VASP, from a semilocal warm-up, 3 runs (156 atoms): 486 to 1,401 s each on 16 vCPUs (AMD EPYC).", "PBEsol single point without a core hole, in VASP, from a semilocal warm-up (156 atoms): 181 s on 16 vCPUs (Intel Xeon)."]}